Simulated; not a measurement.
{"title": "A matched pair for the selective deposition of Ni: NiCp₂, with no inhibitor, on Ru(0001) and on SiO₂", "precursor": "NiCp₂ [bis(cyclopentadienyl)nickel]", "co-reactant": "H₂ [hydrogen]", "series": ["Selective deposition: NiCp₂ [bis(cyclopentadienyl)nickel], with no inhibitor, on two surfaces. The first is each member in turn, and the second is amorphous SiO₂ with 4.1 OH per nm²", "Selective deposition: each precursor, with no inhibitor, on two surfaces. The first is bare Ru(0001), and the second is amorphous SiO₂ with 4.1 OH per nm²"], "method": "Plane-wave PAW DFT, on periodic slabs. Learned potentials quenched any glass and proposed the poses and paths, and r²SCAN+rVV10 refined the lowest, so it gives the structures, bond lengths and charges. The other functionals' energies are single points on those structures, with hybrids only where the slab has a gap. A lower pose or path may exist, and only a few sorts of first reaction were searched.", "known_errors": "Such calculations failed our test of whether they predict a measured selectivity. A kinetic rule, which we fixed beforehand, turned their energies into a call of growth on one surface, on the other, or with no selectivity. It was right for 22 of 50 published cases (44%), where always saying “no selectivity” is right for 25. Of the 25 selective cases it got 6 and had 3 backwards, and it called 9 of the other 25 selective. Where all the functionals agreed it was right for 19 of 38. On 24 further cases it got 11, as does that same guess. This tests the slabs, the energies and that rule together, and says nothing of any one energy's accuracy. The simpler comparisons of rates that are given here weren't tested themselves, and neither they nor the methods' agreement should be read as a forecast of whether or where a film grows. Each surface is one small, ideal patch, which is taken to stay as it is. A rate is that of the most reactive site that was found, however scarce, so a face with few such sites can seem as reactive as one with many. Steps, grain boundaries, dirt, later reactions, the precursor's decomposition in the gas and the growth of nuclei are left out, so a ratio of first steps' rates isn't a film's selectivity. This method's transition states missed our check against measurements: r²SCAN+rVV10 put 18 of 19, mostly of small molecules on silicon and metals, lower against the gas than experiments do, and was off by 0.38 eV on average (76% of their mean size, or 3.7 decades in a rate at 250 °C), and rev-vdW-DF2 by 0.30 eV (59%). A second check judged r²SCAN+rVV10's mean errors by pass marks that we fixed beforehand. Its measurements are mostly of small molecules, and its desorptions mostly of weakly bound ones, near 200 K. The 55 free-energy barriers to desorption from metals were 22% off, mostly too high, which passes, but is no better than guessing one value for all (rev-vdW-DF2 was 30% off, mostly too low, and misses). Without Au and Ag r²SCAN+rVV10's error is 32%, which would miss. The 31 on bare oxides and graphite were 18% off, which passes (rev-vdW-DF2 was 29% off, and misses). The 20 prefactors of desorption were 1.5 decades off, mostly too high, which only just passes, but is no better than guessing one value for all. The 16 free-energy barriers to a first reaction on metals were 26% off, mostly too low, which misses (rev-vdW-DF2 was 26% off, mostly too low, and misses). The 14 free-energy barriers to a layer's decomposition on metals were 51% off, mostly too high, which misses, and is no better than guessing one value for all (rev-vdW-DF2 was 50% off, and misses). The worst was four times too high, in a perfect layer that left its fragments no free site, and 3 more layers gave no value. The 10 chances that a precursor reacts at a collision were 4.2 decades off, too high in 8, which misses, and is no better than guessing one value for all (rev-vdW-DF2 was 4.0 decades off, too high in 8, and misses). About half of those references are our estimates from the dose that saturates a face, whereas the calculation is for its best site. The 12 chances that H₂ or CH₄ reacts at a collision with a metal were 1.6 decades off, too high in 12, which passes (rev-vdW-DF2 was 1.0 decades off, too high in 10, and passes). The 43 full layers' densities were 27% off, which misses. On metals the outcome was right for 42 of 43 molecules that react on heating, and 18 of 27 that leave whole, which misses. Another 5 of its slowest cases hadn't ended. No rate was checked for a precursor of Mo, Ru or Hf, on a native oxide, or for any precursor on a layer. The SiO₂ slab isn't in its lowest form. The values here count from the slab as it was prepared, unless they say otherwise.", "definitions": "Energies are electronic ones, in eV, with no zero-point term. A binding energy, a top and a reaction energy count from the surface and the molecule apart, and are negative where they lie lower. A reaction's top is its highest saddle, or what stands in for one, and its products may lie higher still. Its barrier is that top above the whole molecule's bound state, as it's given. No barrier was searched between that state and the gas or a path's start, so the desorption barrier is taken as the binding's size. A reaction's values are those of the site where its path was followed, and its product may lie lower at another. A table of the fastest reaction's rates takes each method's own fastest at each temperature. A star marks what is bound to the surface, and ·H a molecule or ligand that has taken up a hydrogen.", "rates": {"about": "Rates are by transition-state theory, from each named method's energies on r²SCAN+rVV10's structures, with a value for each temperature. The spread is the range of the methods' logarithms. rev-vdW-DF2 and optB88-vdW are close kin, so their agreement shows little. Gases are ideal, with their translation, rigid rotation, symmetry number and spin. Calculated vibrations are r²SCAN+rVV10's harmonic ones, of the whole molecule and of the surface's light atoms that it engages. A small imaginary one counts as real, and any under 50 cm⁻¹ is raised to that. Estimated vibrations come from a rule of ours, which turns a gas's rigid motions into soft vibrations and is fitted to calculated ones, so their prefactors are only typical ones. On 919 calculated states, most of them outside that fit, it misses the free energy's thermal part by 12% on average (about 13-fold in a rate at 280 °C), and by far more with bulky ligands, so it's shifted to match a like calculated state where there is one. Every site is taken to cover 0.2 nm², to match the calculated one, to ignore its neighbours and to trap each molecule that strikes it while it's empty. Desorption follows from that by detailed balance. “At once” marks a constant over kT/h, about 10¹³ s⁻¹, where this theory fails and no spread is given. A reaction's rate is how fast an unreacted site is converted for good, if that were its only reaction. A product can fall back until its by-product leaves, or until a further step uses it up, which is assumed to take a second. Only the time that a site spends unreacted is counted, so a rate can exceed that step's. An H atom that splits off an arriving molecule on a metal is assumed not to return. The rate includes the wait for a molecule, so it can't exceed the collisions, and methods that all reach that limit may still differ on the barrier. Tunnelling, other conformers and a weakly bound molecule's free gliding are left out, so the spread isn't the whole error. These are single steps on an ideal face, and not rates of growth.", "celsius": [150, 250, 350], "pressures_Pa": {"precursor": 10, "co-reactant": 100}}, "surfaces": {"Ru(0001)": {"is": "bare Ru(0001)", "work_function_eV": {"r²SCAN+rVV10": 5.15}}, "SiO₂": {"is": "amorphous SiO₂ with 4.1 OH per nm²", "note": "This is one patch of 1.5 nm² of one glass, whose sites differ from each other and from other patches'. It has strained small rings, and hollows about 5 Å deep.", "slab's_band_edges_from_the_vacuum_eV": {"r²SCAN+rVV10": {"highest_filled": -8.15, "lowest_empty": -1.93}, "HSE06-D3(BJ)": {"highest_filled": -9.09, "lowest_empty": -1.75}}}}, "precursor_on_the_clean_surfaces": {"Ru(0001)": {"cell": "1.01 nm², 64 atoms before the gas, 3×3 k-points and 510 eV", "doubts": ["Some of these results are doubtful; see the notes after them."], "whole_molecule": {"held_by": "3 bonds between its Ni and the face's Ru and 8 bonds between its C and the face's Ru", "shortest_distances_Å": {"its Ni to the face's Ru": 2.39, "its C to the face's Ru": 2.12}, "its_most_stretched_bond": "Ni–C, by 98%", "bader_charge_of_the_bound_molecule_e": -0.76, "binding_energy_eV": {"r²SCAN+rVV10": -3.96, "rev-vdW-DF2": -3.86, "optB88-vdW": -3.54, "spread": "0.42 eV (11%)"}, "vibrations": "calculated", "desorption": {"log10_prefactor_per_second_at_250_C": 18.6, "log10_rate_constant_per_second": {"r²SCAN+rVV10": [-29.5, -20.2, -14.0], "rev-vdW-DF2": [-28.2, -19.2, -13.2], "optB88-vdW": [-24.5, -16.2, -10.6], "spread": [5.0, 4.0, 3.4]}}}, "fastest_reaction_by_r²SCAN+rVV10_at_250_C": {"equation": "NiCp₂ → C₁₀H₉Ni* + H*, by C–H scission", "doubts": ["Some of these results are doubtful; see the notes after them."], "sort": "scission of one of its C–H bonds", "lengths_at_its_top_Å": {"C–H, parting": 1.55}, "bader_charge_of_the_gas's_atoms_at_its_end_e": -1.27, "barrier_eV": {"r²SCAN+rVV10": 0.23, "rev-vdW-DF2": 0.22, "optB88-vdW": 0.31, "spread": "0.09 eV (39%)"}, "reaction_energy_eV": {"r²SCAN+rVV10": -4.43, "rev-vdW-DF2": -4.29, "optB88-vdW": -3.88, "spread": "0.55 eV (12%)"}, "vibrations": "calculated", "log10_prefactor_per_second_at_250_C": 12.2, "notes_on_the_results": {"doubts": ["On its path the molecule comes near its periodic image, so the values include that contact.", "Its reaction energy is that of a lower form of the product, to which no way was calculated."]}}, "log10_rate_of_the_fastest_reaction_per_site_per_second": {"r²SCAN+rVV10": [4.3, 4.2, 4.2], "rev-vdW-DF2": [4.3, 4.2, 4.2], "optB88-vdW": [4.3, 4.2, 4.2], "spread": [0.0, 0.0, 0.0]}, "other_reactions": [{"equation": "NiCp₂ → Ni(C₅H₅)* + C₅H₅*", "doubts": ["Some of these results are doubtful; see the notes after them."], "r²SCAN+rVV10": {"reaction_energy_eV": -4.19}, "notes_on_the_results": {"doubts": ["At 250 °C its product mostly falls back.", "One of its bonds parts where no saddle was located, so its saddle is that of another stage.", "On its path the molecule comes near its periodic image, so the values include that contact.", "Its reaction energy is that of a lower form of the product, to which no way was calculated."]}}], "notes_on_the_results": {"doubts": ["The bound molecule comes within 2.0 Å of its periodic image, so its energy includes that contact.", "The bound molecule has a bond far longer than in the gas (Ni–C, by 98%), so it's only loosely called whole. Its binding, and the barriers that count from it, are those of a molecule that has already opened or partly come apart."]}}, "SiO₂": {"cell": "1.45 nm², 101 atoms before the gas, 1×1 k-points and 540 eV", "whole_molecule": {"held_by": "no bond or hydrogen bond, going by distances", "shortest_distances_Å": {"its C to the face's H": 2.17}, "bader_charge_of_the_bound_molecule_e": 0.06, "binding_energy_eV": {"r²SCAN+rVV10": -0.85, "rev-vdW-DF2": -0.77, "optB88-vdW": -1.04, "HSE06-D3(BJ)": -0.94, "ωB97M-V": -0.88, "spread": "0.27 eV (32%)"}, "vibrations": "calculated", "desorption": {"log10_prefactor_per_second_at_250_C": 16.3, "log10_rate_constant_per_second": {"r²SCAN+rVV10": [7.5, 9.2, 10.3], "rev-vdW-DF2": [8.5, 10.0, 11.0], "optB88-vdW": [5.3, 7.4, 8.8], "HSE06-D3(BJ)": [6.5, 8.4, 9.7], "ωB97M-V": [7.2, 8.9, 10.1], "spread": [3.2, 2.6, 2.2]}}}, "fastest_reaction_by_r²SCAN+rVV10_at_250_C": {"equation": "O–H* + NiCp₂ → O–Ni(C₅H₅)* + CpH", "sort": "exchange of its C₅H₅ with the face's O–H", "lengths_at_its_top_Å": {"O–H, parting": 1.32, "H–C, forming": 1.31, "Ni–O, forming": 1.97}, "barrier_eV": {"r²SCAN+rVV10": 1.06, "rev-vdW-DF2": 1.05, "optB88-vdW": 1.04, "HSE06-D3(BJ)": 1.08, "spread": "0.04 eV (4%)"}, "reaction_energy_with_the_by_product_in_the_gas_eV": {"r²SCAN+rVV10": 0.47, "rev-vdW-DF2": 0.4, "optB88-vdW": 0.2, "HSE06-D3(BJ)": 0.28, "spread": "0.27 eV (57%)"}, "the_same_with_the_product_settled_to_a_lower_form_which_the_rates_do_not_use_eV": {"r²SCAN+rVV10": 0.27, "rev-vdW-DF2": 0.2, "optB88-vdW": -0.03, "HSE06-D3(BJ)": 0.05, "spread": "0.30 eV (111%)"}, "desorption_barrier_of_the_by_product_eV": {"r²SCAN+rVV10": 0.8, "rev-vdW-DF2": 0.71, "optB88-vdW": 0.88, "HSE06-D3(BJ)": 0.71, "spread": "0.17 eV (21%)"}, "vibrations": "calculated", "log10_prefactor_per_second_at_250_C": 12.4}, "log10_rate_of_the_fastest_reaction_per_site_per_second": {"r²SCAN+rVV10": [-2.0, -1.5, -1.3], "rev-vdW-DF2": [-2.8, -2.2, -1.8], "optB88-vdW": [0.6, 0.5, 0.5], "HSE06-D3(BJ)": [-1.1, -0.9, -0.7], "spread": [3.4, 2.7, 2.3]}}}, "co_reactant_on_the_clean_surface": {"Ru(0001)": {"cell": "1.01 nm², 64 atoms before the gas, 3×3 k-points and 510 eV", "doubts": ["Some of these results are doubtful; see the notes after them."], "whole_molecule": {"held_by": "2 bonds between its H and the face's Ru", "shortest_distances_Å": {"its H to the face's Ru": 1.7}, "its_most_stretched_bond": "H–H, by 28%", "bader_charge_of_the_bound_molecule_e": -0.07, "binding_energy_eV": {"r²SCAN+rVV10": -0.68, "rev-vdW-DF2": -0.51, "optB88-vdW": -0.43, "spread": "0.25 eV (37%)"}, "vibrations": "calculated", "desorption": {"log10_prefactor_per_second_at_250_C": 14.7, "log10_rate_constant_per_second": {"r²SCAN+rVV10": [7.1, 8.5, 9.5], "rev-vdW-DF2": [9.1, 10.2, 10.9], "optB88-vdW": [10.1, 11.0, 11.6], "spread": [3.0, 2.5, 2.1]}}}, "fastest_reaction_by_r²SCAN+rVV10_at_250_C": {"equation": "H₂ → H* + H*", "doubts": ["Some of these results are doubtful; see the notes after them."], "sort": "scission of its H–H bond", "lengths_at_its_top_Å": {"H–H, parting": 1.17}, "bader_charge_of_the_gas's_atoms_at_its_end_e": -0.56, "barrier_eV": {"r²SCAN+rVV10": 0.02, "rev-vdW-DF2": 0.03, "optB88-vdW": 0.04, "spread": "0.02 eV"}, "top_eV": {"r²SCAN+rVV10": -0.66, "rev-vdW-DF2": -0.48, "optB88-vdW": -0.38, "spread": "0.28 eV (42%)"}, "reaction_energy_eV": {"r²SCAN+rVV10": -1.38, "rev-vdW-DF2": -1.17, "optB88-vdW": -1.04, "spread": "0.34 eV (25%)"}, "vibrations": "calculated", "notes_on_the_results": {"doubts": ["By r²SCAN+rVV10 at 250 °C its H could return within a second, so its rate holds only if that H is carried off."]}}, "log10_rate_of_the_fastest_reaction_per_site_per_second": {"r²SCAN+rVV10": [6.3, 6.2, 6.2], "rev-vdW-DF2": [6.3, 6.2, 6.2], "optB88-vdW": [6.3, 6.2, 6.2], "spread": [0.0, 0.0, 0.0]}, "notes_on_the_results": {"doubts": ["The bound molecule has a bond far longer than in the gas (H–H, by 28%), so it's only loosely called whole."]}}}, "comparison": {"about": "These are calculated steps on ideal slabs, and no forecast of whether or where a film grows, even where the methods agree. A rule that we built on such steps called 22 of 50 published cases of selective deposition rightly (44%), where always saying “no selectivity” gets 25. What follows comes from the same states as the rates above. The precursor's uptake is how often an empty site gains it for at least a second. Where the bound molecule stays that long, every collision is assumed to count, less any that a calculated saddle before that state turns back. Otherwise it's the collisions times the chance of its likeliest reaction that leaves its central atom there. It has a range where a product can fall back or carry that atom off, or where the whole molecule, if it ignored its neighbours, would fill most sites but leaves within a second, as the further step that uses that state up takes a second or no time. Where r²SCAN+rVV10 has a by-product leave within that second, its calculated exit is the further step, and gives no range.", "log10_of_the_precursor's_uptake_on_Ru(0001)_over_that_on_SiO₂": {"r²SCAN+rVV10": [6.2, 5.8, 5.4], "rev-vdW-DF2": [7.0, 6.4, 6.0], "optB88-vdW": [3.7, 3.7, 3.7], "spread": [3.3, 2.7, 2.3]}, "at_250_C": "By r²SCAN+rVV10, on Ru(0001) the precursor binds by 4.0 eV and stays, and is assumed to be taken up at every collision, which is an upper limit, as any barrier on its way in is left out. On Ru(0001) its bound state already has a bond far longer than in the gas, and so is partly reacted. On SiO₂ the precursor is taken up by reacting (O–H* + NiCp₂ → O–Ni(C₅H₅)* + CpH), at about 10^-2 s⁻¹. Its calculated uptake is at least tenfold faster on Ru(0001) by all 3 methods. It's over 1 s⁻¹ on both by optB88-vdW."}}